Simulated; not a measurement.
{"formula": "Sc2Pt12Ge7", "space_group": "P-6", "property": "electric field gradients and quadrupole couplings", "method": {"name": "r²SCAN", "program": "dft", "known_error": "These runs use's own PAW data, which differ from the ground state's."}, "notes": ["The gradients are for atoms at rest. Vzz is the tensor's principal value of largest size. A coupling is the size of eQVzz/h, for the isotope's tabulated quadrupole moment Q (Stone, IAEA, INDC(NDS)-0833, 2021). A site's number counts its element's sites in the structure's order.", "Spin–orbit coupling is left out, which can move the gradients at and beside Pt. In our tests it moved some heavy elements' by next to nothing, and Bi's in Bi₂Se₃ by over half."], "caution": "Some of these results are doubtful; see the notes after them.", "values": {"sites": {"Sc1": {"Vzz_1e21_V_per_m2": -1.77, "asymmetry": 0.0, "isotope": "45Sc", "quadrupole_coupling_size_MHz": 9.42, "highest_NQR_line_MHz": 2.02}, "Sc2": {"Vzz_1e21_V_per_m2": -1.84, "asymmetry": 0.0, "isotope": "45Sc", "quadrupole_coupling_size_MHz": 9.77, "highest_NQR_line_MHz": 2.09}, "Pt1": {"Vzz_1e21_V_per_m2": -4.15, "asymmetry": 0.11, "Vzz_axis": "at right angles to c"}, "Pt2": {"Vzz_1e21_V_per_m2": 3.31, "asymmetry": 0.77, "Vzz_axis": "at right angles to c"}, "Pt3": {"Vzz_1e21_V_per_m2": -4.14, "asymmetry": 0.48, "Vzz_axis": "at right angles to c"}, "Pt4": {"Vzz_1e21_V_per_m2": 5.68, "asymmetry": 0.47, "Vzz_axis": "along c"}, "Ge1": {"Vzz_1e21_V_per_m2": 14.3, "asymmetry": 0.0, "isotope": "73Ge", "quadrupole_coupling_size_MHz": 67.7, "highest_NQR_line_MHz": 11.3}, "Ge2": {"Vzz_1e21_V_per_m2": 6.54, "asymmetry": 0.52, "isotope": "73Ge", "quadrupole_coupling_size_MHz": 31.0, "highest_NQR_line_MHz": 5.05}, "Ge3": {"Vzz_1e21_V_per_m2": -5.71, "asymmetry": 0.99, "isotope": "73Ge", "quadrupole_coupling_size_MHz": 27.1, "highest_NQR_line_MHz": 4.13}}}, "structure": {"cell": {"a": 10.332, "c": 3.728}, "sites": [["Sc", "1a", 0, 0, 0], ["Sc", "1d", "1/3", "2/3", 0.5], ["Pt", "3j", 0.1323, 0.4179, 0], ["Pt", "3j", 0.4, 0.223, 0], ["Pt", "3k", 0.0451, 0.7976, 0.5], ["Pt", "3k", 0.5195, 0.0808, 0.5], ["Ge", "1e", "2/3", "1/3", 0], ["Ge", "3j", 0.0743, 0.6181, 0], ["Ge", "3k", 0.2592, 0.0434, 0.5]], "relaxed_in": "r²SCAN", "starting_structure": "a guess, made by putting other elements into a known structure and scaling its cell"}, "ground_state": {"method": "r²SCAN", "program": "dft", "energy_above_hull_meV_per_atom": 106, "magnetic_order": "none"}, "notes_on_the_results": {"notes": ["At Pt1, a coarser mesh of k-points changes the gradient by 6%.", "At Pt3, a coarser mesh of k-points changes the gradient by 7%.", "By Löwdin's projections in the DFT code, Pt1's d orbitals hold 9.03 electrons, and dxy + dx²−y² − (dxz + dyz)/2 − dz² is +0.02, with z along the axis of Vzz; Pt3's d orbitals hold 9.03 electrons, and dxy + dx²−y² − (dxz + dyz)/2 − dz² is +0.13, with z along the axis of Vzz; Pt4's d orbitals hold 9.06 electrons, and dxy + dx²−y² − (dxz + dyz)/2 − dz² is +0.04, with z along the axis of Vzz. These counts move charge from anions to cations, so they compare only between sites with like neighbours, and to about 0.03 electron. A positive imbalance makes Vzz more positive, but uneven p orbitals, which aren't counted, often outweigh it.", "The gradient at Pt1, Pt2, Pt3 and Pt4 is what is left of large parts that cancel.", "At Sc1, Sc2, Ge1, Ge2 and Ge3, a coarser mesh of k-points may change the gradient by up to a quarter, or by 0.04 × 10²¹ V/m² where it is small.", "We haven't compared a gradient at Pt1, Pt2, Pt3 and Pt4 with measurement, so the known error doesn't cover it.", "Where the asymmetry is near 1, Vzz's sign and axis say little."]}, "run_times": {"this_property": ["r²SCAN single point with electric field gradients (21 atoms, 833 k-points): 54 s on 16 vCPUs (Intel Xeon).", "r²SCAN single point with electric field gradients on a coarser k-mesh as a check (21 atoms, 325 k-points): 2.7 min on 4 vCPUs (Intel Xeon).", "r²SCAN single point (21 atoms, 325 k-points): 45 s on 16 vCPUs (Intel Xeon).", "Together these used 37 vCPU-minutes."]}}